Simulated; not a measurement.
{"formula": "UAu2", "space_group": "P6/mmm", "property": "dilute substitutional solute", "of": {"solute": "W"}, "method": {"name": "r²SCAN supercell, relaxed in a fixed cell and corrected for its strain", "program": "dft", "known_error": "In pure non-magnetic metals, plain r²SCAN missed 22 measured heats of solution by 0.13 eV on average and up to 0.5, 32 changes of volume by 0.6 Å³ and up to 3.8, with transition metals' the worst, and 18 bindings with a vacancy by 0.07 eV and up to 0.2, and all three heats at saturation were 0.3 to 0.7 eV too high; no compound was checked; no magnet was checked in this functional."}, "notes": ["One atom of W took the place of one of U or Au in an antiferromagnetic supercell of 48 atoms that repeats every 10.4 Å, and the atoms were relaxed in the fixed cell. Each of two unlike sites was calculated.", "The values leave out spin–orbit coupling.", "The remaining notes are on the crystal's structure and ground state.", "A measured crystal that otherwise matches it is reported with a distortion to a lower symmetry, which the calculated one lacks.", "A partly filled 5f shell has several states in r²SCAN, and a calculation can end in one that is up to 0.1 eV per atom above the lowest, with another gap and another ranking of the magnetic orders. In our tests, r²SCAN's volumes for metals with moments on uranium ran from 4% too small to 7% too large.", "DFT can miss strong correlation in the 5f bands of uranium, so the real states at the Fermi level may be quite different.", "r²SCAN can give a metal moments that are too large, or that the real one lacks, and can choose the wrong order."], "caution": "Some of these results are doubtful; see the notes after them.", "values": {"replaces": "U", "heat_of_solution_from_its_element_eV": 2.17, "chemical_potential_of_the_replaced_atom_for_that_heat_from_its_element_eV": -1.07, "heat_of_solution_at_saturation_eV": 2.17, "change_of_volume_Å3_per_solute_atom": -3.9, "solute_moment_μB": 0.6}, "structure": {"cell": {"a": 4.794, "c": 3.152}, "sites": [["U", "1a", 0, 0, 0], ["Au", "2d", "1/3", "2/3", 0.5]], "relaxed_in": "r²SCAN", "starting_structure": "a calculated one from the Materials Project"}, "ground_state": {"method": "r²SCAN", "program": "dft", "energy_above_hull_meV_per_atom": 0, "magnetic_order": "antiferromagnetic"}, "notes_on_the_results": {"notes": ["Those differ slightly, which adds to the error of any difference between the runs, and can by itself fail a check.", "Its heat of solution on U is 2.17 eV, counted from bcc W (space group Im-3m). That is for the growth of the host that favours the solute most, with a chemical potential, counted from the element at 0 K, of −1.07 eV for U, in equilibrium with solid UAu₄ from OQMD. The heat would be 2.72 eV on Au, in the growth that favours each. So those differences needn't be site preferences. The W prefers the site of U to that of Au by 1.08 eV where the host is grown poorest in U, and the site of Au to that of U by 0.52 eV where it is poorest in Au. None of the compounds of W that were calculated would form first in that growth, so the heat at saturation is the same. The higher the heat at saturation, the less dissolves.", "With the W on U, relaxing moves the nearest atoms: 2 U by 0.21 Å inwards; 12 Au by 0.08 Å inwards. The W stays on the site, and as nearest neighbours has 2 U at 2.95 Å and 12 Au at 3.11 Å. By the cell's stress and the host's bulk modulus, each atom of W would shrink the crystal by 3.9 Å³, or 19% of a mean atom's volume. The solute is set against the supercell relaxed without it, which lies 0.03 eV under the undistorted crystal. The W has a moment of 0.56 μB. A real solute's may fluctuate or be screened, which this calculation can't show, and its size and heat depend on it. The cell has a net moment of 4.32 μB, along the solute's.", "On Au the W would change the volume by +9.1 Å³, has a moment of 1.08 μB, and has 5 Au at 2.73 to 3.03 Å and 6 U at 3.10 to 3.22 Å.", "No site between the atoms was calculated. Each cell was relaxed again after the W had been pushed 0.3 Å off its place, so that no symmetry could hold it. That lowered the cell's energy by 0.05 eV for the lone W on Au, and the results above are for that form. A lower form may still have been missed. Zero-point motion and the entropy of vibrations are left out.", "The remaining notes are on the crystal's structure and ground state.", "The ground state's moments on uranium are the spins alone, without the orbital moments that spin–orbit coupling brings. The real moments on uranium, and their order, may be quite different, and in many such metals they vanish.", "In its magnetic order, a distortion strains the crystal by up to 0.3%, which is averaged out in the structure that is given."]}, "run_times": {"this_property": ["Choice of a supercell: 2 s on 16 vCPUs (AMD EPYC).", "r²SCAN single point, 4 runs (spin-polarised): from 19 s (6 atoms, 1,512 k-points) to 36 min (48 atoms, 3×3×3 k-mesh) on 16 vCPUs (Intel Xeon), summing to 61 min.", "r²SCAN single point (48 atoms, 189 k-points, spin-polarised): 61 min on 32 vCPUs (AMD EPYC).", "r²SCAN single point, 4 runs (spin-polarised): from 71 s (6 atoms, 1,512 k-points) to 32 min (48 atoms, 3×3×3 k-mesh) on 16 vCPUs (Intel Xeon), summing to 59 min.", "r²SCAN single point, 4 runs (48 atoms, spin-polarised): from 28 min (3×3×3 k-mesh) to 2.3 h (189 k-points) on 32 vCPUs (Intel Xeon), summing to 5.1 h.", "r²SCAN relaxation in a fixed cell, with its SCF unconverged, 2 runs (48 atoms, 3×3×3 k-mesh, spin-polarised): 14 to 16 min each on 16 vCPUs (Intel Xeon).", "r²SCAN relaxation in a fixed cell, 2 runs (48 atoms, 3×3×3 k-mesh, spin-polarised): 1.9 h (6 steps) and 2.4 h (4 steps) on 32 vCPUs (Intel Xeon).", "r²SCAN relaxation in a fixed cell, 2 runs (48 atoms, 3×3×3 k-mesh, spin-polarised): 19 min (3 steps) and 73 min (5 steps) on 16 vCPUs (Intel Xeon).", "r²SCAN single point, with its SCF unconverged (48 atoms, 189 k-points, spin-polarised): 87 min on 32 vCPUs (Intel Xeon).", "r²SCAN single point, out of memory (48 atoms, 189 k-points, spin-polarised): 2 s on 32 vCPUs (Intel Xeon).", "r²SCAN relaxation in a fixed cell, 4 runs (48 atoms, 3×3×3 k-mesh, spin-polarised): from 6.0 min (3 steps) to 44 min (6 steps) on 16 vCPUs (Intel Xeon), summing to 1.8 h.", "Together these used 473 vCPU-hours.", "Its runs, timed or not, include those on the perfect crystal, but not any shared ones behind its elements' energies and its competing phases."]}}